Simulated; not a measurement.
{"formula": "TiBr2Cl", "space_group": "Amm2", "property": "electric field gradients and quadrupole couplings", "method": {"name": "r²SCAN+U+rVV10 (U = 1.4 eV on Ti)", "program": "dft", "known_error": "In our tests on 74 crystals, none a known magnet or with a U, 83 quadrupole couplings lay typically 10% from the measured ones, but small ones can be far off, and in four salts with nearly degenerate d orbitals Fe's Mössbauer splittings were mostly 1.6 to 3 times too large."}, "notes": ["The gradients are for atoms at rest. Vzz is the tensor's principal value of largest size. A coupling is the size of eQVzz/h, for the isotope's tabulated quadrupole moment Q (Stone, IAEA, INDC(NDS)-0833, 2021). A site's number counts its element's sites in the structure's order.", "The gradients are those of the magnetic state, whose order, uneven filling of the orbitals or slight distortion can give a site a gradient or an asymmetry that the structure's symmetry forbids. Where it makes a site's atoms differ, the largest is given. An NQR line leaves out the hyperfine field of that order, which would split it.", "The remaining notes are on the crystal's structure and ground state.", "In our tests on five chlorides and bromides, the gap in r²SCAN with a U was up to 1.5 eV too narrow.", "r²SCAN+U+rVV10 can choose the wrong magnetic order, or give one to a crystal that really has none.", "A U can give moments to a compound with one d electron that really has none, as it does the metal SrVO₃, and VO₂, whose ions really pair."], "caution": "The crystal's structure or ground state is in some doubt; see the notes after the results.", "values": {"sites": {"Ti": {"Vzz_1e21_V_per_m2": -9.34, "asymmetry": 0.06, "isotope": "49Ti", "quadrupole_coupling_size_MHz": 55.8, "highest_NQR_line_MHz": 11.9}, "Br1": {"Vzz_1e21_V_per_m2": -15.8, "asymmetry": 0.44, "isotope": "79Br", "quadrupole_coupling_size_MHz": 118, "highest_NQR_line_MHz": 60.8}, "Br2": {"Vzz_1e21_V_per_m2": -16.2, "asymmetry": 0.54, "isotope": "79Br", "quadrupole_coupling_size_MHz": 121, "highest_NQR_line_MHz": 63.5}, "Br3": {"Vzz_1e21_V_per_m2": -15.8, "asymmetry": 0.46, "isotope": "79Br", "quadrupole_coupling_size_MHz": 118, "highest_NQR_line_MHz": 61.1}, "Cl": {"Vzz_1e21_V_per_m2": -7.02, "asymmetry": 0.22, "Vzz_axis": "at 90° to its shortest bond (to Ti)", "isotope": "35Cl", "quadrupole_coupling_size_MHz": 13.9, "highest_NQR_line_MHz": 6.99}}}, "structure": {"cell": {"a": 6.075, "b": 11.164, "c": 6.537}, "sites": [["Ti", "4c", 0.2534, 0, 0], ["Br", "2a", 0, 0, 0.3179], ["Br", "2b", 0.5, 0, 0.6785], ["Br", "4d", 0, 0.1615, 0.8455], ["Cl", "4e", 0.5, 0.1494, 0.1456]], "relaxed_in": "r²SCAN+U+rVV10 (U = 1.4 eV on Ti)", "starting_structure": "a calculated one from the Open Quantum Materials Database"}, "ground_state": {"method": "r²SCAN+U+rVV10", "program": "dft", "energy_above_hull_meV_per_atom": 27, "magnetic_order": "antiferromagnetic"}, "notes_on_the_results": {"notes": ["By Löwdin's projections, Cl's p orbital along the axis of Vzz holds 1.88 electrons, and the two across it 1.77 each on average. These counts move charge from anions to cations, so they compare only between sites with like neighbours, and to about 0.03 electron. In our tests an imbalance of under 0.2 electron followed the gradient poorly.", "The remaining notes are on the crystal's structure and ground state.", "The electrons with a U may settle in several states, and this is the lowest that a search found in this cell."]}, "run_times": {"this_property": ["r²SCAN+U+rVV10 single point with electric field gradients (16 atoms, 90 k-points, spin-polarised): 55 s on 16 vCPUs (Intel Xeon).", "r²SCAN+U+rVV10 single point (16 atoms, 90 k-points, spin-polarised): 55 s on 16 vCPUs (Intel Xeon).", "Together these used 29 vCPU-minutes."]}}